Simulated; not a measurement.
{"formula": "Pd4Pt3Cu2", "space_group": "C2/m", "property": "plasma frequency and Fermi velocity", "method": {"name": "r²SCAN", "program": "The DFT code and BoltzTraP2 26.3.1", "known_error": "In our tests on 28 metals, its plasma frequencies missed the measured ones by 13% in the median and were mostly too high, most of all in the magnets Fe and FeSn, at 1.7 and 2.6 times the measured."}, "notes": ["BoltzTraP2 interpolated the bands from 10432 irreducible k-points. The sums over the Fermi surface are at 300 K, without spin–orbit coupling. The plasma frequency is Drude's, unscreened. All electrons are taken to have one mean free path λ, which isn't calculated. Correlations that make electrons heavier are left out."], "structure": {"cell": {"a": 11.585, "b": 3.888, "c": 6.03, "beta": 108.32}, "sites": [["Pd", "4i", 0.2225, 0, 0.3245], ["Pd", "4i", 0.4459, 0, 0.6745], ["Pt", "2a", 0, 0, 0], ["Pt", "4i", 0.1143, 0, 0.6773], ["Cu", "4i", 0.3307, 0, 0.999]], "relaxed_in": "r²SCAN", "starting_structure": "a calculated one from the Alexandria database"}, "values": {"plasma_frequency_eV": 4.31, "rms_fermi_velocity_1e5_m_per_s": 3.1, "resistivity_times_mean_free_path_1e-16_ohm_m2": 10.3, "lowest_plasma_frequency_eV": 3.55, "highest_plasma_frequency_eV": 4.67, "resistivity_times_mean_free_path_along_best_axis_1e-16_ohm_m2": 8.82, "resistivity_times_mean_free_path_along_worst_axis_1e-16_ohm_m2": 14.4}, "ground_state": {"method": "r²SCAN", "program": "dft", "energy_above_hull_meV_per_atom": 13, "magnetic_order": "none"}, "notes_on_the_results": {"notes": ["The plasma frequency is 4.67 eV at 8° from a, 4.60 along b and 3.55 at 8° from the normal to the ab plane, with a root mean square of 4.31. On their own k-mesh, these sums have 1.06 states per eV and atom at the Fermi level.", "The resistivity times λ is 8.82 × 10⁻¹⁶ Ω m² along b, 9.16 at 11° from a and 14.4 at 11° from the normal to the ab plane, with a harmonic mean of 10.3."]}, "run_times": {"this_property": ["r²SCAN single point with band energies, 23 runs (9 atoms, 360 k-points): from 12 s (bands at 168 k-points) to 32 s (bands at 437 k-points) on 16 vCPUs, summing to 7.9 min.", "BoltzTraP2, band interpolation and Boltzmann transport, 3 runs (9 atoms, 8 bands): from 8 s (168 irreducible k-points) to 14 s (1,171 irreducible k-points) on 4 vCPUs (AMD EPYC), summing to 32 s.", "BoltzTraP2, band interpolation and Boltzmann transport, 2 runs (9 atoms, 8 bands): 63 s (3,350 irreducible k-points) and 5.7 min (10,432 irreducible k-points) on 32 vCPUs (AMD EPYC).", "Together these used 5.8 vCPU-hours."]}}